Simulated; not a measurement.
{"formula": "Na3CoF7", "space_group": "Cm", "property": "magnetic ordering temperature, exchange couplings and magnons", "method": {"name": "r²SCAN+U (U = 2.3 eV on Co) fit to collinear orders' energies, with a classical Monte Carlo", "program": "The DFT code and UppASD 6.0.2", "known_error": "On oxides and fluorides with a U it was mostly too low, and came within a quarter of the measured ordering temperature for 7 of 9 in our first test but only 1 of 11 in a second, where it gave 0.1 to 2 times the measured one, and it was far too high for a ferromagnetic iodide."}, "notes": ["These values belong to the calculated collinear order, which may well not be the real one, and another order would have others.", "The couplings are from the energies of collinear orders, with the relaxed crystal held. 10 runs were made, in cells of up to 22 atoms. The k-meshes have 72 to 80 points.", "The model leaves out anisotropy, which can hold a collinear order against a small gain.", "The Curie–Weiss temperature is much rougher than an ordering temperature, and can have the wrong sign where couplings compete.", "A coupling's neighbours are the number of such pairs that an atom of its first site has, on average.", "With the same couplings, quantum spins S would have mean-field and Curie–Weiss temperatures (S + 1)/S times as large as these classical ones.", "With a U the couplings and magnons may still be too strong. Classical spins order too low, which can hide that in the temperature.", "The remaining notes are on the crystal's structure and ground state.", "In our tests on five chlorides and bromides, the gap in r²SCAN with a U was up to 1.5 eV too narrow. We have tested no fluoride, whose gap may be several eV too narrow.", "r²SCAN+U can choose the wrong magnetic order, or give one to a crystal that really has none."], "caution": "Some of these results are doubtful; see the notes after them.", "values": {"curie_temperature_K": null, "mean_field_temperature_K": null, "curie_weiss_temperature_K": 0.64, "model_keeps_the_order": false, "magnon_bandwidth_meV": null, "mean_spins_with_what_they_induce_μB": {"Co": 1.0}, "chief_couplings": [{"pair": "Co–Co", "distance_Å": 5.24, "neighbours": 4, "J_meV": -0.04}, {"pair": "Co–Co", "distance_Å": 5.63, "neighbours": 2, "J_meV": -0.04}, {"pair": "Co–Co", "distance_Å": 6.4, "neighbours": 4, "J_meV": 0.0}, {"pair": "Co–Co", "distance_Å": 7.12, "neighbours": 2, "J_meV": 0.22}, {"pair": "Co–Co", "distance_Å": 7.38, "neighbours": 2, "J_meV": -0.02}]}, "structure": {"cell": {"a": 7.457, "b": 7.377, "c": 5.632, "beta": 115.81}, "sites": [["Na", "2a", 0, 0, 0], ["Na", "4b", 0.01, 0.2735, 0.5345], ["Co", "2a", 0.4995, 0, 0.0276], ["F", "2a", 0.3496, 0, 0.2107], ["F", "2a", 0.6545, 0, 0.8526], ["F", "2a", 0.979, 0, 0.6097], ["F", "4b", 0.1432, 0.3226, 0.2403], ["F", "4b", 0.3537, 0.1726, 0.8086]], "relaxed_in": "r²SCAN+U (U = 2.3 eV on Co)", "starting_structure": "a calculated one from the Open Quantum Materials Database"}, "ground_state": {"method": "r²SCAN+U", "program": "dft", "energy_above_hull_meV_per_atom": 61, "magnetic_order": "ferromagnetic", "kind_of_order_is_decided_in_this_method": false}, "notes_on_the_results": {"notes": ["They are fitted to E = −Σ J e·e over pairs of unit vectors, so a positive J favours parallel spins. There are 5 couplings, out to 7.4 Å, which take in those of longer bonds. They have as many terms as there are energies, so nothing tests the fit. One of the orders lies 0.19 meV per spin below the calculated order.", "All of one atom's couplings add up to: Co +0.17 meV.", "Cooled in UppASD, the model ends in another collinear order, 0.19 meV per spin below this order. That gain is 69.3% of the cooled state's energy. In that state the Co–Co pairs at 5.24 Å that are parallel in this order have a mean cosine of 0.00, and the Co–Co pairs at 5.63 Å that are parallel in this order have a mean cosine of −1.00.", "In a classical Monte Carlo (UppASD) the cooled state orders at 0.83 K, against 2.1 K in mean field. Since that state isn't the collinear order that was calculated, neither of its temperatures is given as a value. In one direction the order has next to no stiffness, so the Monte Carlo's figure depends much on the shape of the sample that was simulated, and isn't given as a value.", "The remaining notes are on the crystal's structure and ground state.", "The magnetic order is undecided, since the lowest states are too close to rank with confidence."]}, "run_times": {"this_property": ["r²SCAN+U single point, 10 runs (22 atoms, spin-polarised): from 15 s to 48 s (both of those: 72 k-points) on 16 vCPUs (Intel Xeon), summing to 4.9 min.", "UppASD, classical Heisenberg Monte Carlo temperature scan with the model's ground state (1 spin and 7 couplings per cell, supercells of some thousands of spins): 34 s on 16 vCPUs (AMD EPYC).", "Together these used 87 vCPU-minutes."]}}